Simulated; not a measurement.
{"formula": "Ca2GaIrO6", "space_group": "P2_1/c", "property": "magnetic ground state among collinear orders", "method": {"name": "r²SCAN", "program": "The DFT code, and the DFT code for spin–orbit coupling, in r²SCAN's locally collinear form", "known_error": "On insulators without a U in our tests, it told rightly whether a magnet has a net moment or is an antiferromagnet in 124 of 135, missed measured ordered moments by 0.4 μB on average, and gave an order to 9 of 22 that really have none. Its competing phases and elements may have used any of our builds. Put on one zero, their energies agreed within 0.13 meV per atom in nine of ten, but about one magnetic run in fifty ended in another state."}, "notes": ["The moments are spins alone, and a site's is that within a sphere whose radius is about 0.4 of its atom's shortest bond. That holds only a third to three quarters of a 4d or 5d ion's spin.", "A label such as O1 counts that element's sites, in the structure's order.", "The values with spin–orbit coupling rest on a further run, with no atom moved and the spins started along c. All the others leave it out.", "The magnetic orders were compared without spin–orbit coupling, which is strong on Ir, and can change which is lowest."], "caution": "Some of these results are doubtful; see the notes after them.", "structure": {"cell": {"a": 5.357, "b": 5.471, "c": 9.36, "beta": 125.3}, "sites": [["Ca", "4e", 0.2593, 0.0529, 0.7476], ["Ga", "2a", 0, 0, 0], ["Ir", "2d", 0.5, 0, 0.5], ["O", "4e", 0.1578, 0.0234, 0.247], ["O", "4e", 0.2498, 0.7072, 0.0489], ["O", "4e", 0.3481, 0.21, 0.0431]], "relaxed_in": "r²SCAN", "starting_structure": "a calculated one from the Alexandria database"}, "values": {"magnetic_order": "antiferromagnetic", "kind_of_order_is_decided_in_this_method": true, "net_moment_μB_per_formula_unit": 0.0, "site_moments_μB": {"Ir": [0.78, -0.78], "O1": [0.07, -0.07], "O2": [0.06, -0.06], "O3": [0.18, -0.18]}, "with_spin_orbit": {"sizes_of_spin_moments_μB": {"Ir": 0.68, "O": {"from": 0.06, "to": 0.16}}}, "without_it_on_the_same_k_points": {"sizes_of_spin_moments_μB": {"Ir": 0.79, "O": {"from": 0.06, "to": 0.18}}}, "list_of_orders": [{"order": "the ground state's order (spins opposed in none of the Ir–Ir pairs at 5.36 Å, half at 5.40 Å and all at 5.47 Å)", "energy_meV_per_magnetic_atom": -15.9}, {"order": "spins opposed in all of the Ir–Ir pairs at 5.36 Å, half at 5.40 Å and all at 5.47 Å", "energy_meV_per_magnetic_atom": -14.3}, {"order": "spins opposed in all of the Ir–Ir pairs at 5.36 Å, all at 5.40 Å and none at 5.47 Å", "energy_meV_per_magnetic_atom": -7.1}, {"order": "parallel spins", "energy_meV_per_magnetic_atom": 0}]}, "ground_state": {"method": "r²SCAN", "program": "The DFT code, and the DFT code for spin–orbit coupling, in r²SCAN's locally collinear form", "energy_above_hull_meV_per_atom": 29}, "notes_on_the_results": {"notes": ["By their coarse meshes of k-points, the list's energies can be several meV off.", "Spins are parallel out to 5.36 Å, and opposed in half of the Ir–Ir pairs at 5.40 Å and in half at 5.42 Å. The spins form (010) layers 2.7 Å apart, two up and two down.", "This is the lowest state found from nine collinear starts. The list's distances and energies, per Ir, are from rougher runs with fewer k-points, on the structure relaxed from parallel spins. With the full k-points, and relaxed only where that promised a gain, this state lies 16.0 meV per Ir below parallel spins. Relaxing this order promised next to no gain, so its structure is the one to which the parallel start relaxed. The list leaves out further states, from +0.1 up.", "Without a U, the gap in r²SCAN of a compound with moments on an open d shell can be several times too narrow.", "By the formula's charges, its Ir has four 5d electrons, and in an octahedron spin–orbit coupling usually leaves such an ion with no moment (J = 0). So the real crystal may well have no moments on Ir, and no order of them. In our tests K₂OsBr₆ and Ba₂YIrO₆ kept their moments even with the coupling, though both are really non-magnetic (Warzanowski et al., doi:10.1103/PhysRevB.108.125120, 2023; and Hammerath et al., arXiv:1707.06027, 2017).", "The two runs' gaps are 0.29 eV with the coupling and 0.27 eV without it. The gap with the coupling is given as it stands, so its difference from the ground state's own gap includes the change of PAW data. With the coupling, single spins ended up to 34° from their starting order and axis, so its changes include that.", "With spin–orbit coupling, Ir's spin density can point many ways within each atom, and r²SCAN has no unique form for that. The run with it takes the locally collinear form, which follows the spin's direction at each point. The gap and Ir's spin can depend strongly on that choice, and on the code. The projected form, which is the DFT code's default and takes only the spin along one axis, tends to give narrower gaps, and the multicollinear form wider ones. None is known to be the most accurate.", "The integral of the spin density's size, whatever its direction, is 1.70 μB per formula unit with the coupling and 1.93 without it."]}}